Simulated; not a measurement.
{"formula": "Li2B4O7", "space_group": "I4_1cd", "property": "the electronic and static permittivities, Born charges and optical vibrations at Γ", "method": {"name": "the dielectric response, starting from the crystal as relaxed in r²SCAN+D4", "program": "our DFT code", "run_in": "r²SCAN+D4", "as_run": ["Our DFT code calculated the response to a field by perturbation theory in r²SCAN, and the vibrations at Γ from displacements in r²SCAN+D4, for the relaxed crystal."], "by_quantity": ["birefringence: r²SCAN, of the electrons alone, at long wavelengths; in size", "electronic permittivity: r²SCAN", "refractive index: r²SCAN, of the electrons alone, at long wavelengths"], "in_general": "Perturbation theory gives the electronic permittivity and, except in most magnets, the Born charges. Where it can't take the ground state's functional, another stands in. Harmonic vibrations give the ions' part. Against measurements, r²SCAN's electronic permittivity was typically 5% off (HSE06's 2%), at worst 31% high or 66% low, and the top frequency 3%. Across 120 crystals, r²SCAN's static permittivity was typically 4% off below 20, and 21% above. Our DFT code gives the electrons' response and force constants. A repeat uses VASP. Our own scripts take slopes where runs give only forces or Berry phases, impose symmetry and sum rules, find the modes, and apply Gonze and Lee's formulas."}, "notes": ["Our DFT code calculated the response to a field by perturbation theory in r²SCAN, and the vibrations at Γ from displacements in r²SCAN+D4, for the relaxed crystal."], "structure": {"cell": {"a": 9.408, "c": 10.327}, "sites": [["Li", "16b", 0.1522, 0.168, 0], ["B", "16b", 0.0543, 0.1124, 0.7366], ["B", "16b", 0.088, 0.3319, 0.6056], ["O", "8a", 0, 0, 0.1554], ["O", "16b", 0.0558, 0.3427, 0.0855], ["O", "16b", 0.0662, 0.1792, 0.3105], ["O", "16b", 0.1399, 0.2183, 0.6706]], "relaxed_in": "r²SCAN+D4", "starting_structure": "a measured one from the Crystallography Open Database"}, "values": {"electronic_permittivity": "2.54 (in r²SCAN)", "static_permittivity": 6.7, "refractive_index": "1.594 (in r²SCAN)", "birefringence": "0.054 (in r²SCAN)", "lowest_optical_vibration_at_Γ_in_cm⁻¹": 105, "highest_vibration_at_Γ_without_the_longitudinal_shift_in_cm⁻¹": 1513, "highest_vibration_at_Γ_with_the_longitudinal_shift_in_cm⁻¹": 1513}, "notes_on_the_results": {"notes": ["Electronic permittivity ε∞, with the ions held: 2.60 in the plane of a and b and 2.43 along c, with a mean of 2.54. Well below the gap and above the vibrations, the mean gives a refractive index of 1.594, and the birefringence is 0.054, with the lower index for a field along c.", "Born charges in e, as means over directions, with their range over an element's sites: Li +1.12, B +2.04 to +2.38, O −1.61 to −1.56.", "Static permittivity, with the ions free and the cell held: 6.93 in the plane of a and b and 6.37 along c, with a mean of 6.74. Of the 4.20 that the ions add to the mean, 0.53 comes from the vibration at 130 cm⁻¹ (kinetic energy 71% O, 15% B and 14% Li), 0.48 from that at 205 cm⁻¹ (52% Li and 47% O) and 0.35 from that at 189 cm⁻¹ (49% O, 41% Li and 10% B). The lowest vibration that adds 0.1 or more is at 110 cm⁻¹ (71% O, 16% B and 13% Li), and adds 0.10. The polar vibrations' mean frequency, weighted by what each adds and taken over inverse squares, is 223 cm⁻¹.", "Optical vibrations at Γ, without the longitudinal shift, run from 105 to 1513 cm⁻¹, and number 153. The lowest one's kinetic energy is 71% O and 27% B, and the highest one's 68% B and 32% O. With the field that a long polar wave brings, the polar vibrations reach 1501 cm⁻¹ at most, so the highest frequency is still the 1513 of one that isn't polar."]}, "run_times": {"this_calculation": ["Our DFT code, r²SCAN+D4 finite-difference Γ-point phonons with their ground state (52 atoms, 3×3×3 k-mesh): 16 min on 16 vCPUs (AMD EPYC).", "Our DFT code, r²SCAN DFPT permittivity and Born charges with their ground state (52 atoms, 3×3×3 k-mesh): 3.9 min on 16 vCPUs (Intel Xeon).", "Together these used 5.3 vCPU-hours."]}}